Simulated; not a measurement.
{"formula": "Sb2Te3", "space_group": "C2/m", "property": "band gap under pressure", "method": {"name": "r²SCAN+rVV10, from cells of slightly less and more volume with the shape and atoms relaxed, at 0 K", "program": "dft", "known_error": "In our tests of r²SCAN on nine mostly stiff crystals without moments, the gap's dE/d ln V was on average 1.0 eV from the measured one and its dE/dP 7 meV per GPa, though a soft crystal's error per GPa can be many times that."}, "notes": ["Its molecules, chains or layers are only weakly bound to one another, so the modulus, and any slope per GPa, is rough.", "The remaining notes are on the crystal's structure and ground state.", "The ground state's two gaps alone don't show whether spin–orbit coupling has inverted the bands.", "Without spin–orbit coupling, a narrow gap in r²SCAN+rVV10 of a compound of Sb, Te, Hg or Tl can be too wide as well as too narrow.", "With spin–orbit coupling a gap in r²SCAN+rVV10 is usually too narrow, unless the bands are inverted, so it needn't be nearer the real one than the gap without."], "caution": "Some of these results are doubtful; see the notes after them.", "structure": {"cell": {"a": 15.461, "b": 4.247, "c": 10.174, "beta": 95.43}, "sites": [["Sb", "4i", 0.0184, 0, 0.2856], ["Sb", "4i", 0.2352, 0, 0.6836], ["Te", "4i", 0.1697, 0, 0.1455], ["Te", "4i", 0.3638, 0, 0.5035], ["Te", "4i", 0.427, 0, 0.138]], "relaxed_in": "r²SCAN+rVV10", "starting_structure": "a calculated one from the Materials Project"}, "values": {"gap_slope_with_pressure_meV_per_GPa": -172, "gap_slope_with_log_volume_eV": 3.23, "least_direct_gap_slope_with_log_volume_eV": 3.85, "hydrostatic_bulk_modulus_GPa": 18.8}, "measured": ["Measured on Sb2Te3 (alpha, rhombohedral, R-3m): bulk modulus 36.1 GPa (powder, equation of state from earlier experiments).", "Measured on Sb2Te3 (R-3m): bulk modulus 40 GPa (equation of state with B' = 4.0).", "Measured on Sb2Te3 (R-3m): bulk modulus 44.8 GPa (single crystal)."], "ground_state": {"method": "r²SCAN+rVV10", "program": "dft", "energy_above_hull_meV_per_atom": 41, "band_gap_eV": 0.33, "band_gap_with_spin_orbit_eV": 0.22, "magnetic_order": "none"}, "notes_on_the_results": {"notes": ["With 1% less and more volume (steps of 0.01 in ln V), and the shape and atoms relaxed, the pressure changes by +0.20 and −0.18 GPa, which is a bulk modulus of 18.8 GPa. Each 1% of volume changes a by 0.19%, b by 0.08% and c by 0.76%, and the angles too.", "The r²SCAN+rVV10 gap changes by −31 meV when squeezed and by +33 meV when stretched, so dE/d ln V is 3.23 eV and dE/dP is −171.7 meV per GPa.", "The least direct gap changes by −38 meV when squeezed and by +39 meV when stretched, so its dE/d ln V is 3.85 eV and its dE/dP is −204.7 meV per GPa.", "Spin–orbit coupling may invert the bands, and these values, which leave it out, could then be far off.", "The remaining notes are on the crystal's structure and ground state.", "The crystal lies 41 meV per atom above another structure of this formula, a measured one (COD 9007590) in space group R-3m, whose strongest bonds, judged by their lengths, form layers."]}, "run_times": {"this_property": ["r²SCAN+rVV10 relaxation in a fixed cell, 9 runs (10 atoms, 120 k-points): from 11 s (1 step) to 3.1 min (10 steps) on 16 vCPUs, summing to 12 min.", "r²SCAN+rVV10 single point with band energies, 3 runs (10 atoms, 81 k-points, bands at 40 k-points): 14 to 20 s each on 16 vCPUs, summing to 51 s.", "Together these used 3.3 vCPU-hours."]}}